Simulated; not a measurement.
{"formula": "KZnRhF6", "space_group": "Imma", "property": "band gap", "method": {"name": "HSE06, without phonons or spin–orbit coupling, but for the values that name the coupling", "program": "dft", "known_error": "In our tests on 13 compounds of Ru, Rh or Os without moments, to which it gave under 2.3 eV, HSE06's gap was always wider than the measured one, by 0.35 eV on average."}, "notes": ["If this gap lies between the filled and the empty d levels of Rh, excitations within that shell can absorb light far below it."], "structure": {"cell": {"a": 7.199, "b": 7.243, "c": 10.56}, "sites": [["K", "4e", 0, 0.25, 0.5772], ["Zn", "4c", 0.25, 0.25, 0.25], ["Rh", "4a", 0, 0, 0], ["F", "4e", 0, 0.25, 0.3184], ["F", "4e", 0, 0.25, 0.9231], ["F", "16j", 0.2064, 0.0469, 0.119]], "relaxed_in": "r²SCAN", "starting_structure": "a calculated one from the Alexandria database"}, "values": {"band_gap_eV": 3.69, "gap_type": "direct", "valence_top_at": "Γ", "conduction_bottom_at": "Γ", "least_direct_gap_eV": 3.69, "band_gap_with_spin_orbit_eV": 3.64}, "ground_state": {"method": "r²SCAN", "program": "dft", "energy_above_hull_meV_per_atom": 16, "band_gap_eV": 1.84, "magnetic_order": "none"}, "notes_on_the_results": {"notes": ["The gap with spin–orbit coupling is HSE06's, less the 0.05 eV that the coupling takes from the gap in r²SCAN on this structure."]}, "run_times": {"this_property": ["HSE06 single point with band energies (18 atoms, 48 k-points, bands at 4 k-points): 48 s on 16 vCPUs (Intel Xeon).", "r²SCAN+SOC single point with band energies (18 atoms, 48 k-points, with a search for the band edges over many further k-points): 17 s on 16 vCPUs (Intel Xeon).", "Together these used 17 vCPU-minutes.", "Of these, the runs added for a study of the band edges with spin–orbit coupling (methods run: r²SCAN+SOC) used 4.5 vCPU-minutes.", "A calculation may also rest on runs that weren't added for it."]}}